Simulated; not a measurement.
{"material": "monolayer MoS₂ on Pt(110)", "family": "contacts to monolayer semiconductors", "design": {"channel": "MoS2", "contact": "Pt", "face": "(110)"}, "system": "monolayer MoS₂ on Pt(110)", "channel": "MoS₂", "contact": "Pt", "contact_structure": "fcc", "contact_face": "(110)", "method": "One unstrained sheet on a slab of the contact, relaxed in r²SCAN+rVV10 by our DFT code, with 0.1 eV of Gaussian smearing, from a structure that the learned potential PET-MAD had chosen and relaxed. The Fermi level and the electrostatic potential are from r²SCAN+rVV10 single points in our DFT code. The work of separation is from r²SCAN+rVV10 single points on the whole and its two parts, in our DFT code. The free sheet's HSE06 band edges, from our DFT code, with corrections for spin–orbit coupling and the k-mesh from r²SCAN+rVV10 in VASP 6.6.1 (our patched build), are placed by the electrostatic potential at the sheet's innermost atoms. The values are the cells' weighted mean. The sheet can shift the work function even of this contact's underside, so that is taken from a single point on each bare slab, with the contact's atoms left in place, in r²SCAN+rVV10 in our DFT code. The change in the vacuum level is counted from that bare underside too, so it includes any change that the sheet makes by moving the contact's top atoms.", "check_against_measurements": {"summary": "Against published spectra of 18 monolayers on clean conductors (such as those of Bruix et al.), hole barriers were 0.20 eV off (root mean square, and 0.64 at worst), and the change from one channel to another 0.13 eV off, while three monolayer transistors' electron barriers (Xing et al. and Liu et al.) were 0.16 to 0.63 eV under the calculated ones. The change from one contact to another is much less sure: in those spectra it was 0.23 eV off, no better than predicting no change (0.20), and in devices, mostly of thicker flakes that were calculated as one sheet, it was 0.34 eV off against 0.42, a gain that rests on one laboratory's series, with only 5 of 14 large calculated changes measured at half their size or more. One more measured contact gave no result, as its relaxation didn't settle. A later comparison, with one spectrum each of MoSSe, WSSe, PtTe₂, phosphorene, arsenene and PbI₂ (such as that of Sakano et al.), was worse: their hole barriers were 0.38 eV off (0.73 for phosphorene), and a change of channel 0.41 eV, against 0.73 for predicting none. Beyond those, only the dichalcogenides of Mo and W, PtSe₂, InSe and GaSe were compared. The other properties, the metallic compounds and most of the other contacts weren't.", "properties": {"electron barrier": {"bar": "missed, with an error of 0.23 eV in a change of contact in spectra, against 0.20 for predicting no change, though it met the bar in devices and, over all the spectra, for a change of channel", "least_change_taken_as_resolved": "0.45 eV"}, "hole barrier": {"bar": "missed, with an error of 0.23 eV in a change of contact in spectra, against 0.20 for predicting no change, though it met the bar in devices and, over all the spectra, for a change of channel", "least_change_taken_as_resolved": "0.45 eV"}}, "failed": {"a barrier's change between two contacts, against spectra": "an error in a change of 0.23 eV, against a bar of 0.40 and 0.20 for predicting no change, though it beat that against devices"}}, "limits": "This is an ideal, clean and static contact to an undoped sheet, unlike a metal that is evaporated straight onto one. The free sheet's edges are moved rigidly, which leaves out the contact's screening of the gap and the mixing of their states. Barriers read from transistors can be far lower. Only pure Fe, Co and Ni have spin, and no charge density wave is looked for, though a contact's free top layer can relax into one. A thin slab's work function and the change in its vacuum level swing with its thickness, and the sheet can settle differently on each slab. Here the two slabs' changes are 0.16 eV apart (3.0% of the work function).", "caution": "Some of these results are doubtful; see the notes after them.", "definitions": "The electron barrier is the sheet's conduction edge less the Fermi level, and the hole barrier the Fermi level less its valence edge. The spacing is between the two facing planes of atoms. The work of separation parts the two without letting either relax.", "free_sheet": {"structure": "2H", "lattice_A": [3.172, 3.172], "ionisation_energy_eV": 6.305, "electron_affinity_eV": 4.228}, "values": {"electron_barrier_eV": 0.871, "hole_barrier_eV": 1.207, "work_function_of_slab_underside_eV": 5.394, "vacuum_level_change_on_adding_sheet_eV": -0.355, "rigid_work_of_separation_J_per_m2": 1.82, "spacing_between_outer_planes_A": 2.172}, "cells": [{"contact_thickness": "6 planes", "contact_strains": [0.0103, -0.0101], "area_A2": 43.58, "weight": 0.5, "values": {"electron_barrier_eV": 0.86, "hole_barrier_eV": 1.218, "work_function_of_slab_underside_eV": 5.459, "vacuum_level_change_on_adding_sheet_eV": -0.436, "rigid_work_of_separation_J_per_m2": 1.91, "spacing_between_outer_planes_A": 2.157}, "largest_force_eV_per_A": 0.038, "structure_from_learned_potential": {"cell_A": [[0.0, 5.495, 0.0], [-7.931, -2.747, 0.0], [0.0, 0.0, 26.217]], "symbols": ["Mo", "S", "S", "Mo", "S", "S", "Mo", "S", "S", "Mo", "S", "S", "Mo", "S", "S", "Pt", "Pt", "Pt", "Pt", "Pt", "Pt", "Pt", "Pt", "Pt", "Pt", "Pt", "Pt", "Pt", "Pt", "Pt", "Pt", "Pt", "Pt", "Pt", "Pt", "Pt", "Pt", "Pt", "Pt"], "positions_A": [[-6.726, 0.989, 17.606], [-6.737, 2.809, 19.184], [-6.812, 2.81, 16.043], [-3.564, 0.974, 17.647], [-3.582, 2.833, 19.175], [-3.584, 2.806, 16.085], [-5.176, 3.737, 17.607], [-5.165, 5.556, 19.184], [-5.088, 5.556, 16.044], [-0.408, 0.974, 17.648], [-0.389, 2.833, 19.176], [-0.386, 2.805, 16.086], [-1.985, 3.753, 17.622], [-1.986, 5.559, 19.217], [-1.984, 5.565, 16.07], [0.122, 0.015, 13.892], [-4.085, 0.015, 13.894], [-0.052, 2.763, 13.825], [-3.906, 2.763, 13.824], [-5.945, 1.382, 12.5], [-1.98, 4.157, 12.543], [-5.948, -1.365, 12.5], [-1.981, 1.357, 12.535], [-3.965, 0.0, 11.15], [-7.931, 0.0, 11.15], [-3.965, 2.747, 11.15], [-7.931, 2.747, 11.15], [-1.983, 4.121, 9.687], [-5.948, -1.374, 9.687], [-1.983, 1.374, 9.687], [-5.948, 1.374, 9.687], [0.0, 2.747, 8.192], [-3.965, 2.747, 8.192], [0.0, 0.0, 8.192], [-3.965, 0.0, 8.192], [-5.948, -1.374, 7.0], [-1.983, 1.374, 7.0], [-5.948, 1.374, 7.0], [-1.983, 4.121, 7.0]]}, "structure_after_dft": {"cell_A": [[0.0, 5.495, 0.0], [-7.931, -2.747, 0.0], [0.0, 0.0, 26.217]], "symbols": ["Mo", "S", "S", "Mo", "S", "S", "Mo", "S", "S", "Mo", "S", "S", "Mo", "S", "S", "Pt", "Pt", "Pt", "Pt", "Pt", "Pt", "Pt", "Pt", "Pt", "Pt", "Pt", "Pt", "Pt", "Pt", "Pt", "Pt", "Pt", "Pt", "Pt", "Pt", "Pt", "Pt", "Pt", "Pt"], "positions_A": [[-6.718, 0.976, 17.557], [-6.742, 2.797, 19.121], [-6.819, 2.788, 15.973], [-3.553, 0.961, 17.592], [-3.578, 2.82, 19.113], [-3.593, 2.791, 16.022], [-5.176, 3.724, 17.556], [-5.152, 5.545, 19.121], [-5.074, 5.535, 15.974], [-0.409, 0.962, 17.592], [-0.385, 2.82, 19.113], [-0.369, 2.791, 16.022], [-1.981, 3.734, 17.56], [-1.981, 5.539, 19.152], [-1.981, 5.549, 16.011], [0.088, 0.001, 13.878], [-4.052, 0.006, 13.88], [-0.059, 2.744, 13.807], [-3.911, 2.749, 13.808], [-5.942, 1.382, 12.513], [-1.981, 4.153, 12.54], [-5.953, -1.365, 12.513], [-1.985, 1.349, 12.531], [-3.965, 0.0, 11.131], [-7.931, 0.0, 11.131], [-3.965, 2.747, 11.131], [-7.931, 2.747, 11.131], [-1.983, 4.121, 9.75], [-5.948, -1.374, 9.75], [-1.983, 1.374, 9.75], [-5.948, 1.374, 9.75], [0.0, 2.747, 8.246], [-3.965, 2.747, 8.246], [0.0, 0.0, 8.246], [-3.965, 0.0, 8.246], [-5.948, -1.374, 7.092], [-1.983, 1.374, 7.092], [-5.948, 1.374, 7.092], [-1.983, 4.121, 7.092]]}}, {"contact_thickness": "7 planes", "contact_strains": [0.0103, -0.0101], "area_A2": 43.58, "weight": 0.5, "values": {"electron_barrier_eV": 0.881, "hole_barrier_eV": 1.196, "work_function_of_slab_underside_eV": 5.329, "vacuum_level_change_on_adding_sheet_eV": -0.274, "rigid_work_of_separation_J_per_m2": 1.729, "spacing_between_outer_planes_A": 2.188}, "largest_force_eV_per_A": 0.019, "structure_from_learned_potential": {"cell_A": [[0.0, 5.495, 0.0], [-7.931, -2.747, 0.0], [0.0, 0.0, 27.622]], "symbols": ["Mo", "S", "S", "Mo", "S", "S", "Mo", "S", "S", "Mo", "S", "S", "Mo", "S", "S", "Pt", "Pt", "Pt", "Pt", "Pt", "Pt", "Pt", "Pt", "Pt", "Pt", "Pt", "Pt", "Pt", "Pt", "Pt", "Pt", "Pt", "Pt", "Pt", "Pt", "Pt", "Pt", "Pt", "Pt", "Pt", "Pt", "Pt", "Pt"], "positions_A": [[-13.881, 1.003, 19.028], [-13.882, 2.81, 20.622], [-13.88, 2.815, 17.478], [-10.693, 0.987, 19.014], [-10.703, 2.808, 20.591], [-10.775, 2.808, 17.45], [-12.304, 3.72, 19.054], [-12.286, 5.578, 20.584], [-12.283, 5.55, 17.492], [-7.531, 0.972, 19.053], [-7.548, 2.831, 20.583], [-7.549, 2.804, 17.492], [-9.141, 3.735, 19.014], [-9.131, 5.554, 20.592], [-9.057, 5.554, 17.45], [0.047, 0.014, 15.216], [-3.868, 0.012, 15.283], [-0.093, 2.762, 15.286], [-4.005, 2.761, 15.218], [-5.946, 1.357, 13.975], [-1.978, 4.129, 13.941], [-5.945, -1.336, 13.982], [-1.982, 1.382, 13.941], [-3.965, 0.0, 12.531], [-7.931, 0.0, 12.531], [-3.965, 2.747, 12.531], [-7.931, 2.747, 12.531], [-1.983, 4.121, 11.102], [-5.948, -1.374, 11.102], [-1.983, 1.374, 11.102], [-5.948, 1.374, 11.102], [0.0, 2.747, 9.708], [-3.965, 2.747, 9.708], [0.0, 0.0, 9.708], [-3.965, 0.0, 9.708], [-5.948, -1.374, 8.18], [-1.983, 1.374, 8.18], [-5.948, 1.374, 8.18], [-1.983, 4.121, 8.18], [-3.965, 2.747, 7.0], [-7.931, -2.747, 7.0], [-3.965, 0.0, 7.0], [-7.931, 0.0, 7.0]]}, "structure_after_dft": {"cell_A": [[0.0, 5.495, 0.0], [-7.931, -2.747, 0.0], [0.0, 0.0, 27.622]], "symbols": ["Mo", "S", "S", "Mo", "S", "S", "Mo", "S", "S", "Mo", "S", "S", "Mo", "S", "S", "Pt", "Pt", "Pt", "Pt", "Pt", "Pt", "Pt", "Pt", "Pt", "Pt", "Pt", "Pt", "Pt", "Pt", "Pt", "Pt", "Pt", "Pt", "Pt", "Pt", "Pt", "Pt", "Pt", "Pt", "Pt", "Pt", "Pt", "Pt"], "positions_A": [[-13.879, 0.985, 18.973], [-13.879, 2.792, 20.563], [-13.879, 2.802, 17.424], [-10.685, 0.974, 18.973], [-10.709, 2.796, 20.536], [-10.778, 2.788, 17.393], [-12.305, 3.71, 19.005], [-12.284, 5.566, 20.528], [-12.267, 5.536, 17.432], [-7.522, 0.963, 19.005], [-7.544, 2.819, 20.528], [-7.559, 2.79, 17.432], [-9.142, 3.722, 18.972], [-9.119, 5.543, 20.537], [-9.05, 5.536, 17.393], [0.054, 0.009, 15.194], [-3.882, 0.009, 15.259], [-0.081, 2.76, 15.26], [-4.019, 2.753, 15.195], [-5.95, 1.348, 13.953], [-1.977, 4.133, 13.931], [-5.946, -1.335, 13.959], [-1.987, 1.385, 13.933], [-3.965, 0.0, 12.522], [-7.931, 0.0, 12.522], [-3.965, 2.747, 12.522], [-7.931, 2.747, 12.522], [-1.983, 4.121, 11.115], [-5.948, -1.374, 11.115], [-1.983, 1.374, 11.115], [-5.948, 1.374, 11.115], [0.0, 2.747, 9.759], [-3.965, 2.747, 9.759], [0.0, 0.0, 9.759], [-3.965, 0.0, 9.759], [-5.948, -1.374, 8.243], [-1.983, 1.374, 8.243], [-5.948, 1.374, 8.243], [-1.983, 4.121, 8.243], [-3.965, 2.747, 7.073], [-7.931, -2.747, 7.073], [-3.965, 0.0, 7.073], [-7.931, 0.0, 7.073]]}}], "notes_on_the_results": {"notes": ["the sheet is chemically bound, by over 1 J/m², so mixed states may lie in its gap, and the barriers only say where the free sheet's edges would lie"]}, "run_times": ["starting structure from the learned potential PET-MAD, 2 runs (39 to 43 atoms): 26 to 38 s each on 16 vCPUs (AMD EPYC, Intel Xeon).", "r²SCAN+rVV10 relaxation in our DFT code, 2 runs (39 to 43 atoms): 113 to 227 s each on 16 vCPUs (AMD EPYC).", "r²SCAN+rVV10 single point in our DFT code, 2 runs (39 to 43 atoms): 67 to 93 s each on 16 vCPUs (AMD EPYC).", "r²SCAN+rVV10 single points on the whole and its two parts in our DFT code (39 atoms): 73 s on 16 vCPUs (AMD EPYC).", "r²SCAN+rVV10 single points on the whole and its two parts in our DFT code (43 atoms): 57 s on 16 vCPUs (AMD EPYC).", "single point in r²SCAN+rVV10, in our DFT code, 2 runs (24 to 28 atoms): 73 to 95 s each on 8 vCPUs (AMD EPYC)."]}